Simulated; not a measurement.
{"material": "amorphous SiO₂/largely crystalline HfO₂ with an oxide layer of 50% Ga and 50% Sn, at 3.6×10¹⁴ cations/cm²", "family": "thinner and thicker dipole layers between amorphous silica and largely crystalline hafnia", "design": {"dopant": "Sn", "codopant": "Ga", "share": 50, "cations": 4}, "added_cations_1e14_per_cm2": {"Ga": 1.81, "Sn": 1.81}, "method": "Learned potentials made this structure. NEP89 quenched the two films, and PET-MAD relaxed them, and then, with every mass set to 25 u, melted the middle of the stack at 5000 K, held it at 3200 K for 4.5 ps, cooled it to 1400 K in 9 ps and then to 100 K, and relaxed it. r²SCAN at 500 eV (PAW, Γ point, dipole correction) then relaxed it for up to 12 steps, towards 0.12 eV/Å. Atoms tagged 0 stayed where the potentials put them, and those tagged 2 moved as one body. The undoped stacks' and crystalline oxides' values were calculated beforehand in the DFT code, with the same PAW files. A threshold shift is the vacuum step of a blank, which is the same stack with a layer of HfO₂, less this stack's. The blank's layer has as many cations as this one. What HSE06 adds to the blank is taken from a blank with eight. No cell was tested for whether bonds still join the silica to the hafnia.", "check_against_measurements": "At this dose the method failed its check. With La, Al and Y, mean shifts from the blank were 0.165 V off, where predicting no shift gives 0.166, though the three came out in the measured order. From the stack with no layer, which wasn't the check's zero, they were 0.05 V off. The measured values were interpolated or scaled from other doses, and the other elements and quantities are unchecked at this one. No measured shift was compared for Ga. No measured shift was compared for Sn.", "limits": "There is no silicon channel, gate metal or fixed charge, and the layer was put at the interface by hand. The potentials have no explicit long-range electrostatics. PET-MAD's energies favour large dipoles more than r²SCAN's do, so it probably exaggerates differences between layers. The slab's free faces can set its gap. The melt's height is fixed by an assumed volume for each oxide, which the added thickness mostly repeats.", "note": "This is one small glass. Its step scatters from glass to glass by 0.6 to 1.2 V, depending on the layer, so only the mean of many is a prediction. A state's shares are as the DFT code divides it among the atoms, and another division would give other shares.", "zero_of_the_shifts": "The blank only adds HfO₂ to HfO₂, which should shift nothing, yet its vacuum step lies 0.21 ± 0.05 V from that of the stack with no layer, for an unknown cause. So the zero of these shifts is unsure by about that much, and those from the blank were mostly more negative than the measured ones.", "threshold_shift_of_all_cells_V": {"mean": 0.028, "standard_error": 0.079, "cells": 119, "mean_from_the_stack_with_no_layer": 0.277}, "r2SCAN": {"vacuum_step_hafnia_less_silica_eV": 0.33, "slab_gap_eV": 0.461, "highest_filled_state_shares": {"O": 0.95, "Si": 0.0, "Hf": 0.05, "Sn": 0.0, "Ga": 0.0}, "lowest_empty_state_shares": {"O": 0.54, "Si": 0.0, "Hf": 0.04, "Sn": 0.41, "Ga": 0.01}, "threshold_shift_V": -2.183, "largest_force_left_eV_per_angstrom": 0.083, "dopants": {"Ga": {"effective_coordination_number": 3.92, "oxygen_bond_angstrom": 1.866, "share_of_its_oxygens_on_Si": 0.38, "share_of_its_oxygens_on_Hf": 0.75}, "Sn": {"effective_coordination_number": 3.43, "oxygen_bond_angstrom": 1.957, "share_of_its_oxygens_on_Si": 0.0, "share_of_its_oxygens_on_Hf": 0.86}}, "Si_O_Si_bridges": 44, "oxygens_on_one_Si": 8, "O_O_bonds": 0}, "structure_from_the_learned_potentials": {"cell_angstrom": [10.5, 10.5, 28.0], "elements": "O O O O Si O Si O O O O O Si O O Si Si Si O Si Si O O O Si O Si O O Si O O O Si O O O O O Si Si O O Si O O O O O Si Si O O O O O O Si Si O Si O O O Si Si O O Si O O Si O O Hf Hf O O O O O O O O O Hf Hf O Hf O Hf Hf Hf Hf O O Hf O Hf O O O O O O O O Hf Hf O Hf Hf Hf O O O Hf O O O O O O Hf O Hf O O O O O O Hf Hf O O O Hf O O O O Hf Hf O O Sn O O O O O Ga Sn Ga", "tags": "10110000110111101011100100001110110111110001000101110100000011100101001011211212112221121211122221221211121222221122222121121111121221211112221211111111111", "positions_angstrom": [[4.163, 7.558, 10.576], [8.443, 6.073, 7.904], [6.769, 6.133, 11.741], [5.008, 9.652, 11.87], [9.724, 2.888, 8.385], [2.887, 0.908, 8.089], [4.263, 3.494, 7.057], [10.034, 6.24, 5.894], [0.852, 8.978, 10.177], [8.57, 10.409, 14.839], [4.219, 4.968, 6.39], [9.043, 6.387, 10.601], [3.359, 1.859, 9.36], [4.909, 5.151, 10.157], [0.465, 1.979, 14.742], [7.697, 0.242, 5.915], [0.59, 2.59, 10.865], [8.454, 5.959, 6.27], [5.822, 2.168, 14.117], [1.578, 5.596, 11.673], [3.799, 6.054, 13.893], [3.634, 6.554, 8.252], [2.22, 6.694, 6.088], [6.691, 1.102, 11.81], [1.938, 1.7, 7.003], [7.77, 4.581, 5.68], [6.352, 8.117, 6.174], [4.83, 7.526, 6.03], [7.45, 4.518, 9.763], [5.712, 0.227, 10.883], [6.16, 3.576, 11.856], [3.028, 2.708, 6.301], [8.906, 8.853, 9.099], [8.769, 5.394, 9.342], [8.655, 2.882, 7.197], [9.836, 2.136, 9.858], [4.345, 7.532, 13.303], [2.784, 5.45, 12.731], [2.077, 2.255, 10.294], [6.745, 2.401, 12.787], [7.491, 9.409, 8.558], [9.236, 10.458, 5.471], [0.541, 7.594, 7.988], [0.995, 8.649, 11.773], [6.641, 9.567, 5.442], [3.904, 3.24, 8.649], [10.012, 4.357, 9.02], [6.591, 9.937, 9.79], [6.643, 8.289, 7.757], [3.751, 6.21, 9.801], [6.301, 4.84, 10.89], [0.096, 9.65, 12.586], [7.672, 0.173, 7.549], [0.784, 7.0, 12.022], [0.144, 10.117, 7.756], [0.609, 8.67, 5.587], [5.844, 3.1, 6.886], [0.024, 8.908, 8.836], [0.727, 7.261, 6.388], [7.322, 1.73, 5.362], [8.316, 6.482, 12.128], [0.648, 4.205, 11.592], [2.274, 5.701, 10.215], [1.306, 0.767, 5.831], [0.179, 10.134, 6.126], [4.034, 8.38, 11.94], [0.671, 2.4, 7.804], [8.379, 7.868, 12.973], [3.73, 6.478, 6.654], [7.495, 7.1, 5.628], [4.536, 1.131, 10.187], [7.357, 3.101, 6.269], [6.508, 0.364, 17.177], [2.549, 8.95, 12.106], [7.412, 7.06, 22.21], [0.139, 10.304, 14.511], [2.38, 6.046, 17.874], [8.56, 1.811, 22.637], [5.002, 1.957, 18.958], [8.886, 3.562, 20.824], [10.097, 1.67, 18.99], [10.071, 8.756, 18.951], [3.31, 5.307, 22.635], [0.913, 3.558, 20.632], [0.874, 8.81, 22.59], [0.902, 10.296, 18.498], [10.107, 3.31, 13.569], [8.562, 8.809, 22.638], [7.254, 1.45, 15.776], [6.161, 3.563, 20.625], [9.848, 6.706, 14.757], [2.081, 1.649, 16.191], [1.753, 5.002, 16.227], [7.413, 3.561, 22.211], [3.316, 8.814, 22.634], [6.12, 8.812, 22.579], [4.752, 8.813, 21.104], [8.119, 7.388, 15.571], [10.004, 8.811, 21.115], [3.315, 1.811, 22.633], [7.755, 4.461, 18.24], [3.632, 3.561, 20.817], [4.021, 8.94, 16.615], [0.938, 3.326, 17.103], [2.036, 8.572, 18.368], [3.636, 7.061, 20.824], [0.206, 1.922, 12.239], [4.752, 1.813, 21.104], [7.416, 0.06, 22.211], [0.871, 1.812, 22.592], [10.003, 1.812, 21.116], [2.165, 3.559, 22.214], [4.668, 0.207, 17.985], [8.197, 2.647, 13.462], [8.885, 7.064, 20.819], [6.115, 5.312, 22.582], [2.165, 7.061, 22.215], [6.162, 7.059, 20.623], [0.914, 7.064, 20.631], [4.8, 5.294, 18.955], [3.635, 0.064, 20.817], [2.986, 6.315, 15.245], [4.757, 8.894, 18.996], [2.17, 0.06, 22.216], [0.556, 0.18, 16.566], [4.034, 7.349, 17.905], [0.494, 4.874, 14.572], [2.587, 0.882, 18.054], [8.672, 2.499, 16.564], [0.868, 5.315, 22.583], [0.064, 6.3, 16.618], [8.558, 5.314, 22.634], [4.749, 5.31, 21.106], [5.913, 3.761, 18.476], [6.119, 1.814, 22.578], [4.146, 1.044, 16.081], [5.96, 3.166, 16.513], [9.654, 3.384, 18.117], [5.69, 6.782, 17.019], [8.888, 0.061, 20.825], [0.914, 0.06, 20.635], [6.163, 0.06, 20.625], [0.645, 7.043, 18.494], [9.999, 5.314, 21.11], [0.314, 8.351, 14.822], [10.209, 5.262, 19.009], [7.554, 6.815, 17.738], [3.054, 3.446, 15.617], [4.991, 5.009, 14.105], [2.33, 0.124, 14.531], [9.019, 5.417, 13.136], [6.037, 9.79, 14.463], [7.595, 8.816, 14.473], [4.137, 9.889, 14.927], [4.841, 3.493, 15.115]]}, "structure_after_r2SCAN": {"cell_angstrom": [10.5, 10.5, 28.0], "elements": "O O O O Si O Si O O O O O Si O O Si Si Si O Si Si O O O Si O Si O O Si O O O Si O O O O O Si Si O O Si O O O O O Si Si O O O O O O Si Si O Si O O O Si Si O O Si O O Si O O Hf Hf O O O O O O O O O Hf Hf O Hf O Hf Hf Hf Hf O O Hf O Hf O O O O O O O O Hf Hf O Hf Hf Hf O O O Hf O O O O O O Hf O Hf O O O O O O Hf Hf O O O Hf O O O O Hf Hf O O Sn O O O O O Ga Sn Ga", "tags": "10110000110111101011100100001110110111110001000101110100000011100101001011211212112221121211122221221211121222221122222121121111121221211112221211111111111", "positions_angstrom": [[4.179, 7.446, 10.608], [8.443, 6.073, 7.904], [6.71, 5.991, 11.768], [4.904, 9.583, 11.867], [9.724, 2.888, 8.385], [2.887, 0.908, 8.089], [4.263, 3.494, 7.057], [10.034, 6.24, 5.894], [0.877, 8.92, 10.165], [8.514, 10.17, 14.871], [4.219, 4.968, 6.39], [8.966, 6.342, 10.627], [3.373, 1.846, 9.351], [4.91, 5.06, 10.118], [0.346, 1.75, 14.708], [7.697, 0.242, 5.915], [0.597, 2.514, 10.831], [8.454, 5.959, 6.27], [5.717, 1.961, 13.998], [1.573, 5.476, 11.66], [3.781, 5.933, 13.931], [3.634, 6.554, 8.252], [2.22, 6.694, 6.088], [6.707, 0.946, 11.772], [1.938, 1.7, 7.003], [7.77, 4.581, 5.68], [6.352, 8.117, 6.174], [4.83, 7.526, 6.03], [7.447, 4.456, 9.73], [5.662, 0.129, 10.87], [6.173, 3.43, 11.793], [3.028, 2.708, 6.301], [8.908, 8.863, 9.113], [8.749, 5.371, 9.334], [8.655, 2.882, 7.197], [9.822, 2.109, 9.835], [4.308, 7.435, 13.356], [2.747, 5.387, 12.767], [2.092, 2.211, 10.286], [6.715, 2.241, 12.739], [7.491, 9.409, 8.558], [9.236, 10.458, 5.471], [0.541, 7.594, 7.988], [0.943, 8.494, 11.738], [6.641, 9.567, 5.442], [3.904, 3.24, 8.649], [10.012, 4.357, 9.02], [6.529, 9.844, 9.776], [6.643, 8.289, 7.757], [3.758, 6.129, 9.783], [6.287, 4.719, 10.856], [-0.025, 9.44, 12.538], [7.672, 0.173, 7.549], [0.721, 6.85, 11.963], [0.144, 10.117, 7.756], [0.609, 8.67, 5.587], [5.844, 3.1, 6.886], [0.024, 8.908, 8.836], [0.727, 7.261, 6.388], [7.322, 1.73, 5.362], [8.256, 6.302, 12.151], [0.655, 4.093, 11.563], [2.299, 5.595, 10.22], [1.306, 0.767, 5.831], [0.179, 10.134, 6.126], [3.992, 8.258, 11.958], [0.671, 2.4, 7.804], [8.32, 7.59, 13.162], [3.73, 6.478, 6.654], [7.495, 7.1, 5.628], [4.534, 1.094, 10.182], [7.357, 3.101, 6.269], [6.431, 0.032, 17.103], [2.487, 8.758, 12.143], [7.32, 6.626, 22.059], [0.06, 10.074, 14.454], [2.267, 5.633, 17.817], [8.468, 1.377, 22.487], [4.858, 1.59, 18.807], [8.794, 3.128, 20.674], [10.098, 1.225, 18.842], [9.963, 8.341, 18.765], [3.217, 4.873, 22.484], [0.82, 3.124, 20.481], [0.781, 8.376, 22.44], [0.787, 9.934, 18.37], [10.069, 3.082, 13.516], [8.469, 8.375, 22.487], [7.131, 1.181, 15.757], [6.068, 3.129, 20.474], [9.817, 6.444, 14.701], [2.046, 1.344, 16.116], [1.704, 4.683, 16.13], [7.32, 3.127, 22.06], [3.223, 8.38, 22.483], [6.027, 8.378, 22.428], [4.659, 8.379, 20.954], [8.077, 7.13, 15.755], [9.911, 8.377, 20.965], [3.222, 1.377, 22.483], [7.618, 4.453, 17.986], [3.539, 3.127, 20.666], [3.876, 8.741, 16.422], [0.923, 3.0, 17.03], [1.933, 8.175, 18.146], [3.544, 6.627, 20.674], [0.215, 1.769, 12.171], [4.659, 1.379, 20.953], [7.323, -0.375, 22.06], [0.778, 1.378, 22.442], [9.911, 1.378, 20.966], [2.073, 3.125, 22.064], [4.58, -0.178, 17.901], [8.145, 2.456, 13.467], [8.792, 6.63, 20.669], [6.023, 4.878, 22.431], [2.073, 6.627, 22.064], [6.07, 6.625, 20.472], [0.822, 6.63, 20.48], [4.754, 4.847, 18.728], [3.543, -0.37, 20.667], [2.992, 6.137, 15.33], [4.62, 8.456, 18.809], [2.078, -0.374, 22.065], [0.497, -0.105, 16.453], [3.724, 7.12, 17.617], [0.506, 4.678, 14.444], [2.507, 0.475, 17.927], [8.498, 2.219, 16.698], [0.775, 4.881, 22.432], [-0.039, 5.937, 16.533], [8.465, 4.88, 22.483], [4.656, 4.876, 20.956], [5.822, 3.334, 18.39], [6.027, 1.38, 22.427], [4.118, 0.821, 15.99], [5.901, 2.906, 16.394], [9.732, 2.99, 18.082], [5.494, 6.604, 16.702], [8.796, -0.373, 20.674], [0.821, -0.374, 20.484], [6.07, -0.374, 20.474], [0.553, 6.648, 18.411], [9.907, 4.88, 20.959], [0.249, 8.091, 14.764], [10.077, 4.876, 18.868], [7.213, 6.248, 17.386], [2.98, 3.184, 15.466], [4.953, 4.856, 14.104], [2.256, -0.044, 14.427], [8.963, 5.184, 13.092], [6.008, 9.598, 14.427], [7.527, 8.612, 14.556], [4.08, 9.726, 14.768], [4.768, 3.263, 15.004]]}, "run_times": ["melt and quench of 2 cells with the learned potential PET-MAD, 64 runs (155 atoms): 1,915 to 4,981 s each on 4 vCPUs (AMD EPYC, Intel Xeon).", "r²SCAN relaxation, 128 runs (155 atoms): 108 to 999 s each on 16 vCPUs (AMD EPYC, Intel Xeon).", "HSE06 single point, 4 runs (155 atoms): 549 to 798 s each on 16 vCPUs (AMD EPYC, Intel Xeon)."]}